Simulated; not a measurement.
{"title": "Selective deposition: HfCl₄ [hafnium tetrachloride] on a layer of the inhibitor SiMe₂(NMe₂)₂ [bis(dimethylamino)dimethylsilane] on hydroxylated monoclinic ZrO₂(-111), with 4.5 bridging OH per nm²", "layer": {"each_molecule_binds_by": "SiMe₂(NMe₂)₂ + H* → SiC₄H₁₂N* + C₂H₇N", "molecules_in_the_full_cell": 3, "molecules_per_nm2": 2.3, "note": "The layer is taken as given here, whether or not it would form and last at a process's temperature."}, "notation": "A star marks what is bound to the surface, and an inhibitor's group is written as its formula in square brackets.", "series": [{"series": "Selective deposition: HfCl₄ [hafnium tetrachloride] on a layer of SiMe₂(NMe₂)₂ [bis(dimethylamino)dimethylsilane] on each surface", "what_changes": "the surface"}, {"series": "Selective deposition: each precursor on a layer of SiMe₂(NMe₂)₂ [bis(dimethylamino)dimethylsilane] on hydroxylated monoclinic ZrO₂(-111), with 4.5 bridging OH per nm²", "what_changes": "the precursor"}, {"series": "Selective deposition: HfCl₄ [hafnium tetrachloride] on a layer of each inhibitor on hydroxylated monoclinic ZrO₂(-111), with 4.5 bridging OH per nm²", "what_changes": "the inhibitor"}], "method": {"slab": "The slab was cut from the bulk crystal, with 3 trilayers, of which the lowest is held. Water was split on it, at places that were sought with the learned potential PET-MAD and ranked in r²SCAN+rVV10. Its back has the same ending, which is held too. Learned potentials proposed the layer's packing. For this record DFT relaxed all but the 45 held atoms of the slab's 177 (Zr₃₆Si₃C₁₂H₄₅N₃O₇₈), in a periodic cell of 11.97 by 12.18 Å at 114° (1.33 nm²) that is 30 Å high. Those atoms and that height are the full layer's.", "dft": "Plane-wave PAW DFT, with a cutoff of 540 eV (around which the plane waves fade out), the Γ point alone, Gaussian smearing of 0.01 eV and a dipole correction. Each gas is one molecule in a box, at the same cutoff. Structures were converged on r²SCAN+rVV10's own forces, to 0.05 eV/Å, or at worst 0.1, unless a doubt says otherwise, by our optimiser, in which a learned potential only chooses the next point. Each energy is then a single point with a search for lower electronic states, magnetic ones included. The values in HSE06-D3(BJ), optB88-vdW, rev-vdW-DF2 and ωB97M-V are such single points on r²SCAN+rVV10's structures, and not those methods' own minima or saddles.", "search": "The structures were proposed by the potential PET-MAD (PET-MAD-S 1.6, learned from r²SCAN without spin), with D3(BJ) added. For binding, the whole precursor was dropped on the layer from up to 32 starts, and the lowest were briefly annealed with the layer. A reaction's own start counts as bound too, unless the potential's way in to it has a hump that would hinder it. A lower start behind such a hump is noted, or listed as a reaction if it binds by over 1.8 eV. Each search's energies count from the lowest, in DFT, of a few forms of the layer alone, among them any lower one that it had itself made. These reactions were searched, unless a note says otherwise: the sort that is fastest on the clean face and up to two others, at the roomiest places that the layer leaves, and the likeliest of a few sorts of attack on the inhibitor. For each, the precursor was lowered into the layer from up to 32 starts, held with its bonds half made, and annealed. The lowest structures were climbed to saddles, or scanned along those bonds. Where the top was low, the precursor was also drawn back out by stages, to look for a higher point on its way in. DFT then converged the best path's top and its products, but didn't follow the path between them. A saddle has a negative curvature in DFT along the reacting bonds, and may have soft unstable motions besides. Where none was reached, the top is a structure that springs held, without the springs' energy, which can lie above or below the true saddle. Where the way in has a top too, the values are for the one whose free energy at 500 K is estimated to be higher, and each rate takes whichever is higher by its own method and temperature. One search or more was repeated with springs that keep the face's reacting atoms or the attacked inhibitor in place, as its first path had strayed. That can also bar a real path, such as one that pulls an atom out of the face. A second learned potential also annealed some of the best structures, and its structure is used where DFT found that clearly lower. A lower pose or path, or another reaction altogether, may exist.", "states": "All of these are r²SCAN+rVV10's, unless a key names another method. An atom's number is its place in the cell, and a bonded neighbour is any atom within about 1.3 times the sum of the covalent radii, which at a saddle can be a mere contact. Energies count from the surface before the step, with any arriving gas far away. A slab's gap and edges are those of the whole thin slab at its k-points, surface states and underside included, so they aren't the material's own. The dipole is the whole cell's, and is positive where its positive end is on top. The room above a site is the mean distance to the inhibitors' nearest heavy atom from points 1.5, 3 and 4.5 Å above it, each counted up to 6 Å. Positions are those of the precursor and the atoms that hold it, with the vacuum along +z.", "rates": "Rates are by transition-state theory, from each named method's energies on r²SCAN+rVV10's structures, with a value for each temperature. The spread is the range of the methods' logarithms. rev-vdW-DF2 and optB88-vdW are close kin, so their agreement shows little. Gases are ideal, with their translation, rigid rotation, symmetry number and spin. Vibrations from the clean face are r²SCAN+rVV10's harmonic ones for the same sort of state without the inhibitor, so they leave out any entropy that crowding takes. Estimated vibrations come from a rule of ours, which turns a gas's rigid motions into soft vibrations and is fitted to calculated ones, so their prefactors are only typical ones. On 919 calculated states, most of them outside that fit, it misses the free energy's thermal part by 12% on average (about 13-fold in a rate at 280 °C), and by far more with bulky ligands, so it's shifted to match a like calculated state where there is one. Every site is taken to cover 0.2 nm², to match the calculated one, to ignore its neighbours and to trap each molecule that strikes it while it's empty. Desorption follows from that by detailed balance. “At once” marks a constant over kT/h, about 10¹³ s⁻¹, where this theory fails and no spread is given. A reaction's rate is how fast an unreacted site is converted for good, if that were its only reaction. A product can fall back until its by-product leaves, or until a further step uses it up, which is assumed to take a second. Only the time that a site spends unreacted is counted, so a rate can exceed that step's. The rate includes the wait for a molecule, so it can't exceed the collisions, and methods that all reach that limit may still differ on the barrier. Tunnelling, other conformers and a weakly bound molecule's free gliding are left out, so the spread isn't the whole error. These are single steps on an ideal face, and not rates of growth."}, "known_errors": ["This method's transition states missed our check against measurements: r²SCAN+rVV10 put 18 of 19, mostly of small molecules on silicon and metals, lower against the gas than experiments do, and was off by 0.38 eV on average (76% of their mean size, or 3.7 decades in a rate at 250 °C), and rev-vdW-DF2 by 0.30 eV (59%). A second check judged r²SCAN+rVV10's mean errors by pass marks that we fixed beforehand. Its measurements are mostly of small molecules, and its desorptions mostly of weakly bound ones, near 200 K. The 55 free-energy barriers to desorption from metals were 22% off, mostly too high, which passes, but is no better than guessing one value for all (rev-vdW-DF2 was 30% off, mostly too low, and misses). Without Au and Ag r²SCAN+rVV10's error is 32%, which would miss. The 31 on bare oxides and graphite were 18% off, which passes (rev-vdW-DF2 was 29% off, and misses). The 20 prefactors of desorption were 1.5 decades off, mostly too high, which only just passes, but is no better than guessing one value for all. The 16 free-energy barriers to a first reaction on metals were 26% off, mostly too low, which misses (rev-vdW-DF2 was 26% off, mostly too low, and misses). The 14 free-energy barriers to a layer's decomposition on metals were 51% off, mostly too high, which misses, and is no better than guessing one value for all (rev-vdW-DF2 was 50% off, and misses). The worst was four times too high, in a perfect layer that left its fragments no free site, and 3 more layers gave no value. The 10 chances that a precursor reacts at a collision were 4.2 decades off, too high in 8, which misses, and is no better than guessing one value for all (rev-vdW-DF2 was 4.0 decades off, too high in 8, and misses). About half of those references are our estimates from the dose that saturates a face, whereas the calculation is for its best site. The 12 chances that H₂ or CH₄ reacts at a collision with a metal were 1.6 decades off, too high in 12, which passes (rev-vdW-DF2 was 1.0 decades off, too high in 10, and passes). The 43 full layers' densities were 27% off, which misses. On metals the outcome was right for 42 of 43 molecules that react on heating, and 18 of 27 that leave whole, which misses. Another 5 of its slowest cases hadn't ended. No rate was checked for a precursor of Mo, Ru or Hf, on a native oxide, or for any precursor on a layer.", "The layer is one packing in a small periodic cell, on an ideal slab, and a missing molecule repeats in every cell. A real layer has a range of gaps, and boundaries and dirt, and can spread aside to make room. A co-reactant can also change it, as by hydrolysing a silane's remaining ligands. So these numbers don't say whether a real film grows. No barrier in a layer has been checked against a measurement.", "Forty cases on layers were searched again, from another seed and with twice the effort. In r²SCAN+rVV10, 76 bound states moved by 0.06 eV on average (5% of the binding), and three were lower by 0.2 to 0.9 eV. 126 reactions' tops moved by 0.15 eV (13% of their mean distance from the gas's level): 12 were lower by 0.2 to 1.3 eV, and 14 higher by 0.2 to 1.0. So the fastest rate at 250 °C moved over a hundredfold on 17 of 75 faces. Both searches share their potentials and their rules for sites, and can miss the same path.", "Outside the rates, energies are electronic ones, extrapolated to no smearing, with no zero-point, thermal or entropy terms and no spin–orbit coupling. They hold for this slab and coverage, and the slab's size wasn't varied for this case.", "These are calculated steps on ideal slabs, and no forecast of whether or where a film grows, even where the methods agree. A rule that we built on such steps called 22 of 50 published cases of selective deposition rightly (44%), where always saying “no selectivity” gets 25."], "on_the_full_layer": {"the_layer_alone": {"room_above_the_roomiest_site_Å": 3.0, "gap_eV": {"r²SCAN+rVV10": 4.27, "HSE06-D3(BJ)": 5.35}, "band_edges_from_the_vacuum_eV": {"r²SCAN+rVV10": {"highest_filled": -5.84, "lowest_empty": -1.57}, "HSE06-D3(BJ)": {"highest_filled": -6.53, "lowest_empty": -1.18}}, "dipole_e_Å": 0.35}, "binding": {"value": {"quantity": "adsorption energy of the whole precursor, which is negative where it binds", "eV": {"r²SCAN+rVV10": -0.37, "HSE06-D3(BJ)": -0.48, "optB88-vdW": -0.47, "rev-vdW-DF2": -0.31, "ωB97M-V": -0.41}, "agreement": "The slab's 5 methods with dispersion agree on the sign, and span 0.17 eV, or 46% of r²SCAN+rVV10's value."}, "held_by": "no bond or hydrogen bond, going by distances", "shortest_distances_Å": {"its Hf to an inhibitor's H": 3.43}, "height_of_its_Hf_above_the_undisturbed_layer's_highest_heavy_atom_Å": 2.9, "bader_charge_of_the_bound_molecule_e": 0.0, "notes_on_the_results": {"doubts": ["The search met a form of the layer that lies 0.27 eV below the one that it was given, and its energies count from that."]}}, "reactions": [{"sort": "exchange of its Cl with the face's O–H", "equation": "O–H* + HfCl₄ → O–HfCl₃* + HCl"}, {"sort": "an attack at the N that anchors the inhibitor, with a ligand going to the face's Zr", "equation": "[C₄H₁₂NSi]* + HfCl₄ → Cl* + [C₄H₁₂NSi]HfCl₃*", "outcome": "Its products didn't keep their bonds as DFT relaxed them."}], "not_searched": ["The clean face's reaction HfCl₄ → HfCl₃* + Cl* wasn't searched here."], "rates": {"celsius": [150, 250, 350], "gas_pressure_Pa": 10, "log10_collisions_with_a_site_per_second": [4.2, 4.1, 4.1], "the_whole_molecule": {"vibrations": "estimated", "entropy_of_adsorption_J_per_mol_K_at_250_C_and_1_bar": -164, "desorption": {"log10_rate_constant_per_second": {"r²SCAN+rVV10": ["at once", "at once", "at once"], "rev-vdW-DF2": ["at once", "at once", "at once"], "optB88-vdW": [12.2, "at once", "at once"], "HSE06-D3(BJ)": [12.1, 13.0, "at once"], "ωB97M-V": [12.9, "at once", "at once"]}}, "log10_share_of_sites_taken_if_it_did_not_react": {"r²SCAN+rVV10": [-9.3, -9.9, -10.3], "rev-vdW-DF2": [-9.9, -10.5, -10.8], "optB88-vdW": [-8.1, -9.0, -9.5], "HSE06-D3(BJ)": [-7.9, -8.8, -9.4], "ωB97M-V": [-8.7, -9.5, -10.0], "spread": [2.0, 1.7, 1.4]}}, "reactions": [{"equation": "O–H* + HfCl₄ → O–HfCl₃* + HCl"}]}}, "on_the_layer_with_one_molecule_missing": {"the_layer_alone": {"room_above_the_roomiest_site_Å": 4.9, "gap_eV": {"r²SCAN+rVV10": 4.21, "HSE06-D3(BJ)": 5.28}, "band_edges_from_the_vacuum_eV": {"r²SCAN+rVV10": {"highest_filled": -5.99, "lowest_empty": -1.78}, "HSE06-D3(BJ)": {"highest_filled": -6.67, "lowest_empty": -1.39}}, "dipole_e_Å": 0.21}, "binding": {"value": {"quantity": "adsorption energy of the whole precursor, which is negative where it binds", "eV": {"r²SCAN+rVV10": -3.29, "HSE06-D3(BJ)": -3.61, "optB88-vdW": -3.03, "rev-vdW-DF2": -2.75, "ωB97M-V": -3.58}, "agreement": "The slab's 5 methods with dispersion agree on the sign, and span 0.86 eV, or 26% of r²SCAN+rVV10's value."}, "held_by": "bonding of its Hf to the face's O, bonding of its Cl to the face's Zr and hydrogen bonding of its Cl to the face's H", "shortest_distances_Å": {"its Cl to the face's Zr": 2.7, "its Hf to the face's O": 1.98}, "height_of_its_Hf_above_the_undisturbed_layer's_highest_heavy_atom_Å": -1.8, "bader_charge_of_the_bound_molecule_e": -0.21, "changes_among_the_surface's_own_bonds": "Zr98–O118 parted"}, "reactions": [{"sort": "exchange of its Cl with the face's O–H", "equation": "O–H* + HfCl₄ → O–HfCl₃* + HCl", "outcome": "DFT converged a saddle, which in the learned potential leads from the whole precursor to the products. On the way in between the inhibitors, the potential found no hump that lay above both its own top of the reaction and a level 1.1 eV under the gas.", "values": [{"quantity": "energy of the saddle, from the layer and the gas apart", "eV": {"r²SCAN+rVV10": -2.15, "HSE06-D3(BJ)": -2.52, "optB88-vdW": -1.99, "rev-vdW-DF2": -1.74, "ωB97M-V": -2.28}, "agreement": "The slab's 5 methods with dispersion agree on the sign, and span 0.78 eV, or 36% of r²SCAN+rVV10's value."}, {"quantity": "barrier, from the bound precursor to the saddle", "eV": {"r²SCAN+rVV10": 1.14, "HSE06-D3(BJ)": 1.09, "optB88-vdW": 1.04, "rev-vdW-DF2": 1.01, "ωB97M-V": 1.29}, "agreement": "The slab's 5 methods with dispersion span 0.28 eV, or 25% of r²SCAN+rVV10's value."}, {"quantity": "that top less the same reaction's on the clean face, each from its own reactants apart, in its own cell and at its own best site, which needn't be the same one", "eV": {"r²SCAN+rVV10": 0.21, "HSE06-D3(BJ)": 0.29, "optB88-vdW": 0.11, "rev-vdW-DF2": 0.22, "ωB97M-V": 0.13}, "agreement": "The slab's 5 methods with dispersion agree on the sign, and span 0.18 eV, or 86% of r²SCAN+rVV10's value."}, {"quantity": "reaction energy with all the products on the surface, from the layer and the gas apart", "eV": {"r²SCAN+rVV10": -2.49, "HSE06-D3(BJ)": -2.89, "optB88-vdW": -2.41, "rev-vdW-DF2": -2.16, "ωB97M-V": -2.68}, "agreement": "The slab's 5 methods with dispersion agree on the sign, and span 0.73 eV, or 29% of r²SCAN+rVV10's value."}, {"quantity": "reaction energy with its last product in the gas, from the layer and the gas apart", "eV": {"r²SCAN+rVV10": -2.15, "HSE06-D3(BJ)": -2.51, "optB88-vdW": -2.03, "rev-vdW-DF2": -1.83, "ωB97M-V": -2.36}, "agreement": "The slab's 5 methods with dispersion agree on the sign, and span 0.68 eV, or 32% of r²SCAN+rVV10's value."}], "states": [{"state": "the reaction's top", "energy_eV": -2.15, "lengths_Å": {"H124–Cl163": 1.41, "Hf161–O118": 1.94, "O118–H124": 1.44, "Hf161–Cl163": 3.17}, "height_of_its_Hf_above_the_undisturbed_layer's_highest_heavy_atom_Å": -1.9, "bonded_neighbours_Å": {"O118": "Hf161 1.94, Zr98 2.09", "H124": "Cl163 1.41", "Hf161": "O118 1.94, O108 2.04, Cl164 2.41, Cl162 2.41, Cl165 2.50", "Cl163": "H124 1.41"}, "bader_charges_e": {"O118": -1.25, "H124": 0.46, "Hf161": 2.52, "Cl163": -0.54}, "gap_eV": {"r²SCAN+rVV10": 4.05, "HSE06-D3(BJ)": 5.09}, "dipole_e_Å": -0.35}, {"state": "the products on the surface", "energy_eV": -2.49, "lengths_Å": {"H124–Cl163": 1.3, "Hf161–O118": 1.88, "O118–H124": 3.93, "Hf161–Cl163": 4.57}, "height_of_its_Hf_above_the_undisturbed_layer's_highest_heavy_atom_Å": -1.9, "bonded_neighbours_Å": {"O118": "Hf161 1.88, Zr98 2.11", "H124": "Cl163 1.30", "Hf161": "O118 1.88, O108 2.07, Cl164 2.42, Cl165 2.43, Cl162 2.43", "Cl163": "H124 1.30"}, "bader_charges_e": {"O118": -1.24, "H124": 0.34, "Hf161": 2.5, "Cl163": -0.38}, "gap_eV": {"r²SCAN+rVV10": 4.06, "HSE06-D3(BJ)": 5.11}, "dipole_e_Å": -0.48}, {"state": "the surface without what leaves", "energy_eV": -2.15, "lengths_Å": {"Hf161–O118": 1.88}, "height_of_its_Hf_above_the_undisturbed_layer's_highest_heavy_atom_Å": -1.9, "bonded_neighbours_Å": {"O118": "Hf161 1.88, Zr98 2.10", "Hf161": "O118 1.88, O108 2.10, Cl162 2.39, Cl164 2.42, Cl165 2.44"}, "bader_charges_e": {"O118": -1.24, "Hf161": 2.5}, "gap_eV": {"r²SCAN+rVV10": 4.09, "HSE06-D3(BJ)": 5.14}, "dipole_e_Å": -0.35}], "positions_Å": {"the reaction's top": "Zr98 -3.67 9.47 14.37; Zr102 -1.05 6.92 14.47; Zr105 -0.53 11.06 14.72; O108 -1.59 9.01 15.28; O118 -3.74 9.67 16.45; H124 -4.08 10.49 17.58; Hf161 -2.08 9.07 17.26; Cl162 -3.32 7.69 18.81; Cl163 -3.91 11.13 18.83; Cl164 -0.78 11.08 17.58; Cl165 -0.54 7.10 17.22"}}, {"sort": "an attack across the Si–O bond that anchors the inhibitor", "equation": "O–[C₄H₁₂NSi]* + HfCl₄ → O–HfCl₃* + [C₄H₁₂NSi]Cl*", "outcome": "DFT converged a saddle, which in the learned potential leads from the whole precursor to the products. On the way in between the inhibitors, the potential found no hump that lay above both its own top of the reaction and a level 1.1 eV under the gas.", "values": [{"quantity": "energy of the saddle, from the layer and the gas apart", "eV": {"r²SCAN+rVV10": -0.83, "HSE06-D3(BJ)": -1.09, "optB88-vdW": -0.57, "rev-vdW-DF2": -0.38, "ωB97M-V": -1.12}, "agreement": "The slab's 5 methods with dispersion agree on the sign, and span 0.74 eV, or 89% of r²SCAN+rVV10's value."}, {"quantity": "barrier, from the bound precursor to the saddle", "eV": {"r²SCAN+rVV10": 2.46, "HSE06-D3(BJ)": 2.51, "optB88-vdW": 2.46, "rev-vdW-DF2": 2.37, "ωB97M-V": 2.46}, "agreement": "The slab's 5 methods with dispersion span 0.14 eV, or 6% of r²SCAN+rVV10's value."}, {"quantity": "reaction energy with all the products on the surface, from the layer and the gas apart", "eV": {"r²SCAN+rVV10": -1.86, "HSE06-D3(BJ)": -2.15, "optB88-vdW": -1.69, "rev-vdW-DF2": -1.45, "ωB97M-V": -2.07}, "agreement": "The slab's 5 methods with dispersion agree on the sign, and span 0.70 eV, or 38% of r²SCAN+rVV10's value."}], "states": [{"state": "the reaction's top", "energy_eV": -0.83, "lengths_Å": {"Si143–Cl162": 2.2, "Hf161–O119": 1.95, "Si143–O119": 2.14, "Hf161–Cl162": 2.78}, "height_of_its_Hf_above_the_undisturbed_layer's_highest_heavy_atom_Å": -2.2, "bonded_neighbours_Å": {"O119": "Hf161 1.95, Zr97 2.13, Si143 2.14", "Si143": "N153 1.82, C148 1.87, C144 1.91, O119 2.14, Cl162 2.20", "Hf161": "O119 1.95, O110 2.09, O115 2.28, Cl163 2.43, Cl164 2.46, Cl165 2.67, Cl162 2.78", "Cl162": "Si143 2.20, Hf161 2.78"}, "bader_charges_e": {"O119": -1.33, "Si143": 2.99, "Hf161": 2.56, "Cl162": -0.75}, "gap_eV": {"r²SCAN+rVV10": 3.99, "HSE06-D3(BJ)": 4.98}, "dipole_e_Å": -0.34}, {"state": "the products on the surface", "energy_eV": -1.86, "lengths_Å": {"Si143–Cl162": 2.09, "Hf161–O119": 1.88, "Si143–O119": 3.96, "Hf161–Cl162": 5.54}, "height_of_its_Hf_above_the_undisturbed_layer's_highest_heavy_atom_Å": -2.2, "bonded_neighbours_Å": {"O119": "Hf161 1.88, Zr97 2.03", "Si143": "N153 1.81, C148 1.84, C144 1.86, Cl162 2.09", "Hf161": "O119 1.88, O110 2.14, O115 2.23, Cl163 2.38, Cl164 2.45, Cl165 2.65", "Cl162": "Si143 2.09"}, "bader_charges_e": {"O119": -1.22, "Si143": 2.99, "Hf161": 2.55, "Cl162": -0.79}, "gap_eV": {"r²SCAN+rVV10": 4.17, "HSE06-D3(BJ)": 5.22}, "dipole_e_Å": -0.54}]}], "not_searched": ["The clean face's reaction HfCl₄ → HfCl₃* + Cl* wasn't searched here."], "rates": {"celsius": [150, 250, 350], "gas_pressure_Pa": 10, "log10_collisions_with_a_site_per_second": [4.2, 4.1, 4.1], "the_whole_molecule": {"vibrations": "estimated", "entropy_of_adsorption_J_per_mol_K_at_250_C_and_1_bar": -180, "desorption": {"log10_prefactor_per_second_at_250_C": 17.3, "arrhenius_activation_energy_eV_at_250_C": {"r²SCAN+rVV10": 3.18, "rev-vdW-DF2": 2.64, "optB88-vdW": 2.92, "HSE06-D3(BJ)": 3.49, "ωB97M-V": 3.46}, "log10_rate_constant_per_second": {"r²SCAN+rVV10": [-20.6, -13.3, -8.4], "rev-vdW-DF2": [-14.1, -8.1, -4.1], "optB88-vdW": [-17.5, -10.8, -6.3], "HSE06-D3(BJ)": [-24.3, -16.4, -11.0], "ωB97M-V": [-24.0, -16.1, -10.7], "spread": [10.2, 8.3, 6.9]}}, "log10_share_of_sites_taken_if_it_did_not_react": {"r²SCAN+rVV10": [0.0, 0.0, 0.0], "rev-vdW-DF2": [0.0, 0.0, 0.0], "optB88-vdW": [0.0, 0.0, 0.0], "HSE06-D3(BJ)": [0.0, 0.0, 0.0], "ωB97M-V": [0.0, 0.0, 0.0], "spread": [0.0, 0.0, 0.0]}}, "reactions": [{"equation": "O–H* + HfCl₄ → O–HfCl₃* + HCl", "vibrations": "from the clean face and estimated", "over_its_transition_state_from_the_bound_molecule": {"log10_prefactor_per_second_at_250_C": 13.1, "arrhenius_activation_energy_eV_at_250_C": {"r²SCAN+rVV10": 1.13, "rev-vdW-DF2": 1.01, "optB88-vdW": 1.03, "HSE06-D3(BJ)": 1.08, "ωB97M-V": 1.28}, "log10_rate_constant_per_second": {"r²SCAN+rVV10": [-0.4, 2.2, 4.0], "rev-vdW-DF2": [1.2, 3.4, 5.0], "optB88-vdW": [0.9, 3.2, 4.8], "HSE06-D3(BJ)": [0.2, 2.7, 4.4], "ωB97M-V": [-2.2, 0.7, 2.7], "spread": [3.4, 2.7, 2.3]}}, "log10_reverse_rate_constant_per_second": {"r²SCAN+rVV10": [7.4, 8.4, 9.0], "rev-vdW-DF2": [6.4, 7.6, 8.4], "optB88-vdW": [6.5, 7.7, 8.5], "HSE06-D3(BJ)": [6.9, 8.0, 8.7], "ωB97M-V": [6.7, 7.8, 8.6], "spread": [1.0, 0.8, 0.6]}, "desorption_of_its_by_product": {"log10_prefactor_per_second_at_250_C": 15.2, "arrhenius_activation_energy_eV_at_250_C": {"r²SCAN+rVV10": 0.28, "rev-vdW-DF2": 0.27, "optB88-vdW": 0.32, "HSE06-D3(BJ)": 0.33, "ωB97M-V": 0.26}, "log10_rate_constant_per_second": {"r²SCAN+rVV10": [11.8, 12.5, 12.9], "rev-vdW-DF2": [12.0, 12.6, 13.0], "optB88-vdW": [11.4, 12.2, 12.6], "HSE06-D3(BJ)": [11.3, 12.1, 12.6], "ωB97M-V": [12.1, 12.7, 13.1], "spread": [0.8, 0.6, 0.5]}}, "log10_chance_that_a_colliding_molecule_reacts_before_it_leaves": {"r²SCAN+rVV10": [0.0, 0.0, 0.0], "rev-vdW-DF2": [0.0, 0.0, 0.0], "optB88-vdW": [0.0, 0.0, 0.0], "HSE06-D3(BJ)": [0.0, 0.0, 0.0], "ωB97M-V": [0.0, 0.0, 0.0], "spread": [0.0, 0.0, 0.0]}, "log10_rate_per_site_per_second_if_it_were_the_only_reaction": {"r²SCAN+rVV10": [-0.4, 2.2, 3.7], "rev-vdW-DF2": [1.2, 3.3, 4.0], "optB88-vdW": [0.9, 3.1, 4.0], "HSE06-D3(BJ)": [0.2, 2.7, 3.9], "ωB97M-V": [-2.2, 0.7, 2.7], "spread": [3.4, 2.6, 1.3]}}, {"equation": "O–[C₄H₁₂NSi]* + HfCl₄ → O–HfCl₃* + [C₄H₁₂NSi]Cl*, where the inhibitor's group is in square brackets", "note": "By r²SCAN+rVV10 at 250 °C its product mostly falls back, so its rate rests on the assumed further step, and would be higher if that is quicker.", "vibrations": "estimated", "over_its_transition_state_from_the_bound_molecule": {"log10_prefactor_per_second_at_250_C": 13.1, "log10_rate_constant_per_second": {"r²SCAN+rVV10": [-16.7, -11.0, -7.2], "rev-vdW-DF2": [-15.7, -10.2, -6.4], "optB88-vdW": [-16.8, -11.1, -7.2], "HSE06-D3(BJ)": [-17.3, -11.5, -7.6], "ωB97M-V": [-16.7, -11.0, -7.1], "spread": [1.6, 1.3, 1.2]}}, "log10_rate_per_site_per_second_if_it_were_the_only_reaction": {"r²SCAN+rVV10": [-17.2, -13.8, -11.6], "rev-vdW-DF2": [-15.9, -12.5, -10.5], "optB88-vdW": [-16.8, -12.9, -10.8], "HSE06-D3(BJ)": [-17.6, -14.0, -11.7], "ωB97M-V": [-18.0, -14.5, -12.2], "spread": [2.1, 2.0, 1.7]}}]}}, "notes_on_the_results": {"doubts": ["Every OH bridges two Zr, whereas half of those on the like face of HfO₂ are terminal, so the two differ in their sites as well as their cation."]}, "run_times": ["annealing of the layer with the learned potential PET-MAD and D3(BJ), 2 runs (160 to 177 atoms): 319 to 633 s each on 16 vCPUs (Intel Xeon).", "search for the precursor's poses on the layer with the learned potential PET-MAD and D3(BJ), 2 runs (165 to 182 atoms): 1,090 to 1,126 s each on 16 vCPUs (AMD EPYC).", "search for the precursor's reaction in the layer with the learned potential PET-MAD and D3(BJ), 5 runs (165 to 182 atoms): 2,730 to 4,585 s each on 16 vCPUs (AMD EPYC, Intel Xeon).", "r²SCAN+rVV10 relaxation of a molecule in the DFT code, with the learned potential PET-MAD choosing the steps, 2 runs (2 to 5 atoms): 15 to 19 s each on 8 vCPUs (AMD EPYC).", "r²SCAN+rVV10 single point of a molecule in the DFT code, with a search for lower electronic states, 2 runs (2 to 5 atoms): 16 to 35 s each on 8 vCPUs (AMD EPYC).", "r²SCAN+rVV10 relaxation, with the learned potential PET-MAD choosing the steps, 18 runs (160 to 182 atoms): 30 to 108 s each on 16 vCPUs (AMD EPYC, Intel Xeon).", "anneals by molecular dynamics, and relaxations with a learned potential, and not DFT, 7 runs (165 to 182 atoms): 57 to 156 s each on one shared H100.", "r²SCAN+rVV10 single point, with a search for lower electronic states, 13 runs (160 to 182 atoms): 138 to 251 s each on 16 vCPUs (AMD EPYC, Intel Xeon).", "r²SCAN+rVV10 held relaxation, with the learned potential PET-MAD choosing the steps, 2 runs (182 atoms): 59 to 135 s each on 16 vCPUs (AMD EPYC).", "r²SCAN+rVV10 search for a saddle in the DFT code, with the learned potential PET-MAD choosing the steps, 3 runs (165 to 182 atoms): 139 to 325 s each on 16 vCPUs (AMD EPYC, Intel Xeon).", "rev-vdW-DF2 single point, with a search for lower electronic states, 2 runs (160 to 177 atoms): 69 to 82 s each on 16 vCPUs (AMD EPYC).", "optB88-vdW single point, with a search for lower electronic states, 2 runs (160 to 177 atoms): 68 to 76 s each on 16 vCPUs (AMD EPYC).", "HSE06-D3(BJ) single point, with a search for lower electronic states, 2 runs (160 to 177 atoms): 18 to 22 s each on one H200.", "ωB97M-V single point, with a search for lower electronic states (177 atoms): 79 s on one H100.", "rev-vdW-DF2 single point of a molecule in the DFT code, with a search for lower electronic states, 2 runs (2 to 5 atoms): 15 to 25 s each on 8 vCPUs (AMD EPYC).", "optB88-vdW single point of a molecule in the DFT code, with a search for lower electronic states, 2 runs (2 to 5 atoms): 11 to 25 s each on 8 vCPUs (AMD EPYC).", "HSE06-D3(BJ) single point of a molecule in the DFT code, with a search for lower electronic states, 2 runs (2 to 5 atoms): 14 to 31 s each on 8 vCPUs (AMD EPYC).", "ωB97M-V single point of a molecule in the DFT code, with a search for lower electronic states, 2 runs (2 to 5 atoms): 35 to 54 s each on 8 vCPUs (AMD EPYC).", "rev-vdW-DF2 single points on 5 structures in the DFT code, with a search for lower electronic states (182 atoms): 460 s on 16 vCPUs (AMD EPYC).", "optB88-vdW single points on 5 structures in the DFT code, with a search for lower electronic states (182 atoms): 268 s on 16 vCPUs (AMD EPYC).", "HSE06-D3(BJ) single points on 5 structures in the DFT code, with a search for lower electronic states (182 atoms): 114 s on one H100.", "ωB97M-V single points on 5 structures in the DFT code, with a search for lower electronic states (182 atoms): 346 s on one H100.", "ωB97M-V single point, with a search for lower electronic states (160 atoms): 56 s on one H200.", "rev-vdW-DF2 single points on 6 structures in the DFT code, with a search for lower electronic states (165 atoms): 475 s on 16 vCPUs (AMD EPYC).", "optB88-vdW single points on 6 structures in the DFT code, with a search for lower electronic states (165 atoms): 342 s on 16 vCPUs (AMD EPYC).", "HSE06-D3(BJ) single points on 6 structures in the DFT code, with a search for lower electronic states (165 atoms): 138 s on one H200.", "ωB97M-V single points on 6 structures in the DFT code, with a search for lower electronic states (165 atoms): 353 s on one H200."]}